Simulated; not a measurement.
{"formula": "HfFeRhGa", "space_group": "F-43m", "property": "surface energy and work function", "of": {"face": "(1 1 1)", "terminations": ["half a plane of Fe, with Hf at 0.89 Å beneath it as cut", "half a plane of Fe, with Ga at 0.89 Å beneath it as cut"]}, "method": {"name": "r²SCAN on a slab", "program": "dft", "known_error": "In our r²SCAN tests on four faces of Fe and Ni, work functions were 0.25 to 1.0 eV too low, and Fe's mean surface energy matched measurement; other magnets' are untested."}, "notes": ["The slab was started in the crystal's magnetic order, and no other was tried at the face.", "The surface stress is rough: in our test on one face of a metal, it went from 0.8 to 1.9 N/m with the mesh and the thickness.", "The moments are sizes, for each element's outermost atoms, however deep those lie. Each is within a sphere whose radius is about 0.4 of its atom's shortest bond, so a change in that bond at the face changes the value by that alone.", "The cut leaves half of one plane on each side, and a face that ends in a whole plane can have very different values.", "The cut breaks 18.4 Fe–Rh (3.07 Å), 18.4 Hf–Ga (3.07 Å), 12.3 Fe–Ga (2.65 to 2.66 Å), 12.3 Hf–Fe (2.66 Å), 6.1 Hf–Rh (2.66 Å) and 6.1 Rh–Ga (2.66 Å) bonds per nm², for the two new faces together.", "The slab's two sides differ, so its energy and stress are their means, and any pair of numbers is in the order of the terminations.", "The slab is bare and stoichiometric. A learned potential (PET-OMat) chose its cut and starting positions, from which r²SCAN relaxed it, with its middle held. A reconstruction may have been missed, and no other thickness was tried.", "The values leave out spin–orbit coupling.", "The remaining notes are on the crystal's structure and ground state.", "r²SCAN puts the magnetic metals Cr, Fe and Co too low in energy beside many of their compounds, so one that has been made can seem unstable, most of all where that element is among its competing phases.", "r²SCAN can give a metal moments that are too large, or that the real one lacks, and can choose the wrong order."], "structure": {"cell": {"a": 6.139}, "sites": [["Hf", "4a", 0, 0, 0], ["Fe", "4c", 0.25, 0.25, 0.25], ["Rh", "4d", 0.75, 0.75, 0.75], ["Ga", "4b", 0.5, 0.5, 0.5]], "relaxed_in": "r²SCAN", "starting_structure": "a calculated one from the Open Quantum Materials Database", "slab": {"atoms": 32, "thickness_A": 14.2, "surface_cell": {"a": 4.34, "b": 7.52, "gamma": 90.0}}}, "values": {"mean_surface_energy_J_per_m2": 2.13, "work_function_eV": [3.61, 4.21], "mean_tensile_surface_stress_averaged_over_directions_N_per_m": 0.7, "outer_atoms_move_out_from_slab_middle_A": [{"Fe": -0.18}, {"Fe": -0.18}], "moment_within_spheres_of_topmost_atoms_μB": [{"Fe": 2.92}, {"Fe": 2.98}], "their_moment_within_spheres_in_the_crystal_μB": [{"Fe": 1.08}, {"Fe": 1.08}]}, "ground_state": {"method": "r²SCAN", "program": "dft", "energy_above_hull_meV_per_atom": 107, "magnetic_order": "antiferromagnetic"}, "notes_on_the_results": {"notes": ["Another cut of this face gives 2.04 J/m², as the mean of its two sides."]}, "run_times": {"this_property": ["The learned potential PET-OMat, first guess at the structure, which DFT may not use (8 atoms): 9 s on 4 vCPUs (AMD EPYC).", "The learned potential PET-OMat, screening and relaxations of candidate slabs, 3 runs (at most 96 atoms): from 27 s (1 face) to 82 s (8 faces) on 16 vCPUs, summing to 2.5 min.", "r²SCAN relaxation in a fixed cell, 5 runs (spin-polarised, cell with vacuum): from 41 s (16 atoms, 81 k-points, 5 steps) to 12 min (32 atoms, 45 k-points, 6 steps) on 16 vCPUs, summing to 19 min.", "r²SCAN single point, 9 runs (spin-polarised): from 50 s (8 atoms, 1,690 k-points) to 8.9 min (32 atoms, 91 k-points, cell with vacuum) on 16 vCPUs, summing to 33 min.", "Together these used 14 vCPU-hours.", "These runs were for 5 cuts of its faces together."]}}